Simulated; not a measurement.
{"formula": "TiCoAl", "space_group": "P6_3/mmc", "property": "orbital make-up of the electronic states", "method": {"name": "r²SCAN, with Löwdin's projections of the states", "program": "our DFT code", "known_error": "In our tests on 61 crystals, our DFT code and VASP agreed within 0.05 eV on a centre and 1 point on a share nine times in ten, but another choice of orbitals often changes a share by 10 to 60% of itself, and typically moves a centre by 0.1 eV, or by 0.3 for an early metal's d and 0.7 for a metal's p."}, "notes": ["Our DFT code projects the states on free atoms' orbitals, made orthogonal by Löwdin's method, and our own script averages over energy, so counts and shares are approximate.", "A shell's centre is the mean energy of the middle 80% of its filled states, over all its element's atoms, and its marks are the means around their 10% and 90% points. Its count includes its share of the bonds, so a formally empty shell has one too.", "Energies are from the Fermi level, and states are counted down to −12 eV, or −17 for Ti 3d and Al 3p. A shell may have gaps between its marks, so its centre is a mean and needn't be a level. Weight in a distant band can pull a mark far out, and the centre too.", "Densities of states are of both spins, and are converged to about 5%, except beside narrow peaks and in dips. Those at the Fermi level are averaged over about 0.1 eV, so beside a steep edge they take in its tail.", "The rest of the states lies in shells that aren't named, such as most elements' outer s, or in no orbital, as between the atoms. Most metals' empty p shells aren't projected on, so their neighbours' counts and shares take in part of that weight.", "The remaining notes are on the crystal's structure and ground state.", "r²SCAN puts the magnetic metals Cr, Fe and Co too low in energy beside many of their compounds, so one that has been made can seem unstable, most of all where that element is among its competing phases.", "r²SCAN can give a metal moments that are too large, or that the real one lacks, and can choose the wrong order."], "values": {"filled_shells": {"Ti 3d": {"electrons_per_atom": 3.0, "centre_eV": -2.04, "lower_mark_eV": -4.4, "upper_mark_eV": -0.7}, "Co 3d": {"electrons_per_atom": 7.8, "centre_eV": -2.37, "lower_mark_eV": -3.8, "upper_mark_eV": -1.0}, "Al 3p": {"electrons_per_atom": 2.6, "centre_eV": -3.41, "lower_mark_eV": -6.5, "upper_mark_eV": -1.0}}, "states_at_the_fermi_level_per_eV_per_atom": 0.12, "mean_states_per_eV_per_atom_in_ranges_from_the_fermi_level": {"−1.5 to 0 eV": 0.81, "−0.3 to 0 eV": 0.16, "0 to 0.3 eV": 0.19, "0 to 1.5 eV": 0.78}, "shares_at_the_fermi_level_percent": {"Ti 3d": 53, "Co 3d": 33, "Al 3p": 8, "the rest": 6}, "states_at_the_fermi_level_per_eV_per_atom_of_its_element": {"Ti 3d": 0.19, "Co 3d": 0.12, "Al 3p": 0.028}}, "structure": {"cell": {"a": 4.206, "c": 10.762}, "sites": [["Ti", "4f", "1/3", "2/3", 0.103], ["Co", "4f", "1/3", "2/3", 0.6385], ["Al", "2a", 0, 0, 0], ["Al", "2b", 0, 0, 0.25]], "relaxed_in": "r²SCAN", "starting_structure": "a calculated one from the Alexandria database"}, "ground_state": {"method": "r²SCAN", "program": "our DFT code", "energy_above_hull_meV_per_atom": 77, "magnetic_order": "antiferromagnetic"}, "notes_on_the_results": {"notes": ["Within 1.5 eV of the Fermi level the density of states, per eV and atom and averaged over about 0.1 eV, is highest (1.88) at the lower end of that range. Within 1.5 eV of the Fermi level it is lowest (0.10) at −0.05 eV."]}, "run_times": {"this_property": ["Our DFT code, r²SCAN single point with density of states (12 atoms, 400 k-points, 1,944-point k-mesh for the density of states, spin-polarised): 51 s on 16 vCPUs (AMD EPYC)."]}}